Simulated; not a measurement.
{"formula": "Hf2Cu2In", "space_group": "P4/mbm", "property": "Bader charges", "method": {"name": "r²SCAN, with Bader's analysis of the density", "program": "our DFT code", "known_error": "In our tests on over 100 crystals, our DFT code's and VASP's mean charges of an element differed by 0.01 e in the median, and by about 0.3 e at most, in perchlorates, where our DFT code's match a calculation with all the electrons."}, "notes": ["A Bader charge is not an oxidation state: in a salt it's usually smaller, and in an alloy it also counts how the atoms share the space.", "Our own script averages the atoms' charges, and gives any maximum of the density on a bond between two like atoms of a non-metal or metalloid to those atoms.", "Electrons between the atoms, as in an electride, count as an atom's unless the density has a maximum there.", "The values leave out spin–orbit coupling."], "structure": {"cell": {"a": 7.004, "c": 3.558}, "sites": [["Hf", "4g", 0.1684, 0.6684, 0], ["Cu", "4h", 0.3758, 0.8758, 0.5], ["In", "2b", 0, 0, 0.5]], "relaxed_in": "r²SCAN", "starting_structure": "a calculated one from the Materials Cloud three-dimensional crystals database, as copied in the data set Massive Atomic Diversity"}, "values": {"mean_charges_e": {"Hf": 1.49, "Cu": -1.25, "In": -0.5}, "mean_basin_volumes_Å3": {"Hf": 15.1, "Cu": 17.4, "In": 22.4}}, "ground_state": {"method": "r²SCAN", "program": "our DFT code", "energy_above_hull_meV_per_atom": 12, "magnetic_order": "none"}, "notes_on_the_results": {"notes": ["The remaining notes are on the crystal's structure and ground state.", "The crystal lies 12 meV per atom above another structure of this formula, one from the Materials Project in space group P4_2/mnm."]}, "run_times": {"this_property": ["Our DFT code, r²SCAN single point with Bader charges (10 atoms, 504 k-points): 27 s on 4 vCPUs (AMD EPYC)."]}}